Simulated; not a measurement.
{"material": "amorphous Ga₀.₅Zr₀.₅O₁.₅N₀.₁₇ on GaN", "family": "amorphous insulators on GaN and silicon carbide", "design": {"channel": "GaN", "host": "Zr", "guest": "Ga", "share": 0.5, "nitrogen": 0.1}, "what": "one periodic stack of amorphous Ga₀.₅Zr₀.₅O₁.₅N₀.₁₇ and GaN(0001), with two interfaces", "formula": "Ga142Zr22H18N128O74", "method": "Quenched from the melt with the learned potential PET-MAD, and partly relaxed in r²SCAN with the channel's inner planes held. The barriers use this stack's line-up, HSE06 edges for the channel, and dielectric-dependent PBE0 edges for the vibrating glass. The channel is two mirrored halves, whose backs are capped with hydrogen and face each other across a gap.", "check_against_measurements": {"summary": "Barriers for holes were compared with 18 photoemission values from three groups, mostly of simple oxides on GaN. A change of insulator within one group's values was 0.63 eV off, against 1.03 eV for predicting no change, but among the metal oxides alone it was hardly better than predicting no change. Barriers for electrons failed the same check (1.6 eV off, no better than no change), and oxynitrides, the interface's own dipole and the other properties are unchecked.", "properties": {"barrier for holes": {"bar": "missed, with an error in a change of 0.63 eV, where 0.5 was allowed and predicting no change gives 1.03", "least_change_taken_as_resolved": "0.65 eV"}}, "failed": {"barrier for electrons": "an error in a change of 1.63 eV, against a bar of 0.50 and 1.60 for predicting no change"}}, "known_limit": "Against 12 measured cases on GaN and SiC, ten of this method's conduction edges were within about 0.8 eV, as often high as low. MgO's was about 3 eV too low, and that of an oxide of Al and Ti 1.5 eV too high. So a change in the barrier for electrons between insulators was no better than predicting none.", "caveats": ["By our own rule, a cell is partly crystallised if its cations' strongest Bragg peak is over half a perfect crystal's. Glassy ones have 0.15 to 0.4 of it, and some lie between.", "The hybrid's gaps of these glasses can miss those of real films by about 2 eV either way. Silica's is 9.9 eV against a measured 8.9 (Afanas'ev and Stesmans, 2000), and MgO's barriers on GaN are 2.3 eV for holes and 0.1 for electrons, against a measured 1.2 and 2.8 (Supardan and colleagues, 2019)."], "against_photoemission": "This very pair wasn't compared. In the check's Ga₂O₃ on GaN, the insulator's conduction edge over the channel's valence edge is 0.38 eV below one group's measured value, and the barrier for holes is within 0.1 eV of one group's measured value. In the check's ZrO₂ on GaN, the insulator's conduction edge over the channel's valence edge is 0.32 eV below one group's measured value, and the barrier for holes is 0.75 eV above one group's measured value. Nitrogen moves the valence edge, and this design may miss by another amount.", "quench_ps": 13.8, "partly_crystallised": false, "strongest_bragg_peak_of_the_cations": 0.278, "barriers_ev": {"electrons": 1.749, "holes": 0.236}, "r2scan_gap_at_one_k_point_ev": 1.513, "largest_force_left_ev_angstrom": 0.108, "structure_from_learned_potential": {"lattice_angstrom": [[9.567, 5.524, 0.0], [-9.567, 5.524, 0.0], [0.0, 0.0, 46.448]], "sites_fractional": [["Ga", 0.9978, 0.5014, 0.603], ["Ga", 0.1624, 0.8347, 0.6028], ["Ga", 0.9999, 0.005, 0.6035], ["Ga", 0.1658, 0.3347, 0.6042], ["Ga", 0.332, 0.6725, 0.6034], ["Ga", 0.3344, 0.1704, 0.6059], ["Ga", 0.4967, 0.5024, 0.6033], ["Ga", 0.6634, 0.8365, 0.6026], ["Ga", 0.499, 0.0077, 0.6036], ["Ga", 0.6676, 0.3377, 0.6033], ["Ga", 0.8276, 0.6695, 0.6027], ["Ga", 0.8335, 0.1725, 0.6046], ["N", 0.1645, 0.669, 0.5898], ["N", 0.3299, 0.0028, 0.5909], ["N", 0.1684, 0.1684, 0.5903], ["N", 0.3306, 0.5043, 0.5906], ["N", 0.4979, 0.8395, 0.59], ["N", 0.4994, 0.3363, 0.5904], ["N", 0.6617, 0.6688, 0.5894], ["N", 0.8319, 0.0037, 0.5908], ["N", 0.6673, 0.1702, 0.5899], ["N", 0.8324, 0.505, 0.5901], ["N", 0.9963, 0.8364, 0.59], ["N", 0.0008, 0.3362, 0.5899], ["Ga", 0.1664, 0.6667, 0.5479], ["Ga", 0.333, 0.0008, 0.5484], ["Ga", 0.1675, 0.1668, 0.5483], ["Ga", 0.3327, 0.5004, 0.5482], ["Ga", 0.4995, 0.8342, 0.5479], ["Ga", 0.4997, 0.3333, 0.5483], ["Ga", 0.6658, 0.6666, 0.5476], ["Ga", 0.8334, 0.0008, 0.5483], ["Ga", 0.6672, 0.1669, 0.548], ["Ga", 0.8332, 0.5005, 0.5479], ["Ga", 0.9995, 0.8339, 0.5479], ["Ga", 0.0003, 0.3335, 0.5481], ["N", 0.0, 0.5, 0.5344], ["N", 0.1667, 0.8333, 0.5344], ["N", 0.0, 0.0, 0.5344], ["N", 0.1667, 0.3333, 0.5344], ["N", 0.3333, 0.6667, 0.5344], ["N", 0.3333, 0.1667, 0.5344], ["N", 0.5, 0.5, 0.5344], ["N", 0.6667, 0.8333, 0.5344], ["N", 0.5, 0.0, 0.5344], ["N", 0.6667, 0.3333, 0.5344], ["N", 0.8333, 0.6667, 0.5344], ["N", 0.8333, 0.1667, 0.5344], ["Ga", 0.0, 0.5, 0.4922], ["Ga", 0.1667, 0.8333, 0.4922], ["Ga", 0.0, 0.0, 0.4922], ["Ga", 0.1667, 0.3333, 0.4922], ["Ga", 0.3333, 0.6667, 0.4922], ["Ga", 0.3333, 0.1667, 0.4922], ["Ga", 0.5, 0.5, 0.4922], ["Ga", 0.6667, 0.8333, 0.4922], ["Ga", 0.5, 0.0, 0.4922], ["Ga", 0.6667, 0.3333, 0.4922], ["Ga", 0.8333, 0.6667, 0.4922], ["Ga", 0.8333, 0.1667, 0.4922], ["N", 0.1667, 0.6667, 0.4785], ["N", 0.3333, 1.0, 0.4785], ["N", 0.1667, 0.1667, 0.4785], ["N", 0.3333, 0.5, 0.4785], ["N", 0.5, 0.8333, 0.4785], ["N", 0.5, 0.3333, 0.4785], ["N", 0.6667, 0.6667, 0.4785], ["N", 0.8333, 1.0, 0.4785], ["N", 0.6667, 0.1667, 0.4785], ["N", 0.8333, 0.5, 0.4785], ["N", 0.0, 0.8333, 0.4785], ["N", 1.0, 0.3333, 0.4785], ["Ga", 0.1667, 0.6667, 0.4363], ["Ga", 0.3333, 1.0, 0.4363], ["Ga", 0.1667, 0.1667, 0.4363], ["Ga", 0.3333, 0.5, 0.4363], ["Ga", 0.5, 0.8333, 0.4363], ["Ga", 0.5, 0.3333, 0.4363], ["Ga", 0.6667, 0.6667, 0.4363], ["Ga", 0.8333, 1.0, 0.4363], ["Ga", 0.6667, 0.1667, 0.4363], ["Ga", 0.8333, 0.5, 0.4363], ["Ga", 0.0, 0.8333, 0.4363], ["Ga", 1.0, 0.3333, 0.4363], ["N", 0.0, 0.5, 0.4225], ["N", 0.1667, 0.8333, 0.4225], ["N", 0.0, 0.0, 0.4225], ["N", 0.1667, 0.3333, 0.4225], ["N", 0.3333, 0.6667, 0.4225], ["N", 0.3333, 0.1667, 0.4225], ["N", 0.5, 0.5, 0.4225], ["N", 0.6667, 0.8333, 0.4225], ["N", 0.5, 0.0, 0.4225], ["N", 0.6667, 0.3333, 0.4225], ["N", 0.8333, 0.6667, 0.4225], ["N", 0.8333, 0.1667, 0.4225], ["Ga", 0.0, 0.5, 0.3804], ["Ga", 0.1667, 0.8333, 0.3804], ["Ga", 0.0, 0.0, 0.3804], ["Ga", 0.1667, 0.3333, 0.3804], ["Ga", 0.3333, 0.6667, 0.3804], ["Ga", 0.3333, 0.1667, 0.3804], ["Ga", 0.5, 0.5, 0.3804], ["Ga", 0.6667, 0.8333, 0.3804], ["Ga", 0.5, 0.0, 0.3804], ["Ga", 0.6667, 0.3333, 0.3804], ["Ga", 0.8333, 0.6667, 0.3804], ["Ga", 0.8333, 0.1667, 0.3804], ["N", 0.1667, 0.6667, 0.3666], ["N", 0.3333, 1.0, 0.3666], ["N", 0.1667, 0.1667, 0.3666], ["N", 0.3333, 0.5, 0.3666], ["N", 0.5, 0.8333, 0.3666], ["N", 0.5, 0.3333, 0.3666], ["N", 0.6667, 0.6667, 0.3666], ["N", 0.8333, 1.0, 0.3666], ["N", 0.6667, 0.1667, 0.3666], ["N", 0.8333, 0.5, 0.3666], ["N", 0.0, 0.8333, 0.3666], ["N", 1.0, 0.3333, 0.3666], ["H", 0.3333, 1.0, 0.3447], ["H", 0.1667, 0.1667, 0.3447], ["H", 0.3333, 0.5, 0.3447], ["H", 0.5, 0.8333, 0.3447], ["H", 0.6667, 0.6667, 0.3447], ["H", 0.6667, 0.1667, 0.3447], ["H", 0.8333, 0.5, 0.3447], ["H", 0.0, 0.8333, 0.3447], ["H", 1.0, 0.3333, 0.3447], ["Ga", 0.004, 0.4995, 0.0018], ["Ga", 0.1686, 0.8347, 0.9982], ["Ga", 0.003, 0.9943, 0.0022], ["Ga", 0.1707, 0.3303, 0.9961], ["Ga", 0.3326, 0.663, 0.0013], ["Ga", 0.3358, 0.1661, 0.0007], ["Ga", 0.5006, 0.4953, 0.0011], ["Ga", 0.6698, 0.8297, 0.002], ["Ga", 0.5021, 0.9974, 0.0036], ["Ga", 0.6719, 0.3275, 0.996], ["Ga", 0.8314, 0.66, 0.0004], ["Ga", 0.8394, 0.1624, 0.998], ["N", 0.1701, 0.6707, 0.014], ["N", 0.3333, 0.9986, 0.0142], ["N", 0.1696, 0.167, 0.0137], ["N", 0.3329, 0.4952, 0.0133], ["N", 0.5016, 0.8287, 0.0147], ["N", 0.5074, 0.3306, 0.0129], ["N", 0.6672, 0.6617, 0.0144], ["N", 0.8356, 0.9958, 0.0144], ["N", 0.6727, 0.1655, 0.0129], ["N", 0.832, 0.4936, 0.0131], ["N", 0.9996, 0.825, 0.0137], ["N", 0.0063, 0.3319, 0.013], ["Ga", 0.1673, 0.6681, 0.056], ["Ga", 0.3323, 0.9996, 0.0562], ["Ga", 0.1675, 0.1681, 0.0557], ["Ga", 0.3323, 0.4984, 0.0556], ["Ga", 0.5001, 0.8323, 0.0566], ["Ga", 0.502, 0.3328, 0.0554], ["Ga", 0.6669, 0.6659, 0.0563], ["Ga", 0.8336, 0.0002, 0.0561], ["Ga", 0.6689, 0.1682, 0.0554], ["Ga", 0.8323, 0.4984, 0.0555], ["Ga", 0.0002, 0.8318, 0.0559], ["Ga", 0.0014, 0.3325, 0.0552], ["N", 0.0, 0.5, 0.0697], ["N", 0.1667, 0.8333, 0.0697], ["N", 0.0, 0.0, 0.0697], ["N", 0.1667, 0.3333, 0.0697], ["N", 0.3333, 0.6667, 0.0697], ["N", 0.3333, 0.1667, 0.0697], ["N", 0.5, 0.5, 0.0697], ["N", 0.6667, 0.8333, 0.0697], ["N", 0.5, 0.0, 0.0697], ["N", 0.6667, 0.3333, 0.0697], ["N", 0.8333, 0.6667, 0.0697], ["N", 0.8333, 0.1667, 0.0697], ["Ga", 0.0, 0.5, 0.1118], ["Ga", 0.1667, 0.8333, 0.1118], ["Ga", 0.0, 0.0, 0.1118], ["Ga", 0.1667, 0.3333, 0.1118], ["Ga", 0.3333, 0.6667, 0.1118], ["Ga", 0.3333, 0.1667, 0.1118], ["Ga", 0.5, 0.5, 0.1118], ["Ga", 0.6667, 0.8333, 0.1118], ["Ga", 0.5, 0.0, 0.1118], ["Ga", 0.6667, 0.3333, 0.1118], ["Ga", 0.8333, 0.6667, 0.1118], ["Ga", 0.8333, 0.1667, 0.1118], ["N", 0.1667, 0.6667, 0.1256], ["N", 0.3333, 1.0, 0.1256], ["N", 0.1667, 0.1667, 0.1256], ["N", 0.3333, 0.5, 0.1256], ["N", 0.5, 0.8333, 0.1256], ["N", 0.5, 0.3333, 0.1256], ["N", 0.6667, 0.6667, 0.1256], ["N", 0.8333, 1.0, 0.1256], ["N", 0.6667, 0.1667, 0.1256], ["N", 0.8333, 0.5, 0.1256], ["N", 0.0, 0.8333, 0.1256], ["N", 1.0, 0.3333, 0.1256], ["Ga", 0.1667, 0.6667, 0.1677], ["Ga", 0.3333, 1.0, 0.1677], ["Ga", 0.1667, 0.1667, 0.1677], ["Ga", 0.3333, 0.5, 0.1677], ["Ga", 0.5, 0.8333, 0.1677], ["Ga", 0.5, 0.3333, 0.1677], ["Ga", 0.6667, 0.6667, 0.1677], ["Ga", 0.8333, 1.0, 0.1677], ["Ga", 0.6667, 0.1667, 0.1677], ["Ga", 0.8333, 0.5, 0.1677], ["Ga", 0.0, 0.8333, 0.1677], ["Ga", 1.0, 0.3333, 0.1677], ["N", 0.0, 0.5, 0.1815], ["N", 0.1667, 0.8333, 0.1815], ["N", 0.0, 0.0, 0.1815], ["N", 0.1667, 0.3333, 0.1815], ["N", 0.3333, 0.6667, 0.1815], ["N", 0.3333, 0.1667, 0.1815], ["N", 0.5, 0.5, 0.1815], ["N", 0.6667, 0.8333, 0.1815], ["N", 0.5, 0.0, 0.1815], ["N", 0.6667, 0.3333, 0.1815], ["N", 0.8333, 0.6667, 0.1815], ["N", 0.8333, 0.1667, 0.1815], ["Ga", 0.0, 0.5, 0.2237], ["Ga", 0.1667, 0.8333, 0.2237], ["Ga", 0.0, 0.0, 0.2237], ["Ga", 0.1667, 0.3333, 0.2237], ["Ga", 0.3333, 0.6667, 0.2237], ["Ga", 0.3333, 0.1667, 0.2237], ["Ga", 0.5, 0.5, 0.2237], ["Ga", 0.6667, 0.8333, 0.2237], ["Ga", 0.5, 0.0, 0.2237], ["Ga", 0.6667, 0.3333, 0.2237], ["Ga", 0.8333, 0.6667, 0.2237], ["Ga", 0.8333, 0.1667, 0.2237], ["N", 0.1667, 0.6667, 0.2374], ["N", 0.3333, 1.0, 0.2374], ["N", 0.1667, 0.1667, 0.2374], ["N", 0.3333, 0.5, 0.2374], ["N", 0.5, 0.8333, 0.2374], ["N", 0.5, 0.3333, 0.2374], ["N", 0.6667, 0.6667, 0.2374], ["N", 0.8333, 1.0, 0.2374], ["N", 0.6667, 0.1667, 0.2374], ["N", 0.8333, 0.5, 0.2374], ["N", 0.0, 0.8333, 0.2374], ["N", 1.0, 0.3333, 0.2374], ["H", 0.3333, 1.0, 0.2594], ["H", 0.1667, 0.1667, 0.2594], ["H", 0.3333, 0.5, 0.2594], ["H", 0.5, 0.8333, 0.2594], ["H", 0.6667, 0.6667, 0.2594], ["H", 0.6667, 0.1667, 0.2594], ["H", 0.8333, 0.5, 0.2594], ["H", 0.0, 0.8333, 0.2594], ["H", 1.0, 0.3333, 0.2594], ["O", 0.9545, 0.7467, 0.9108], ["Zr", 0.0059, 0.6764, 0.724], ["O", 0.3272, 0.7096, 0.6433], ["N", 0.4554, 0.3292, 0.9052], ["O", 0.767, 0.8522, 0.8064], ["Ga", 0.0129, 0.1433, 0.9442], ["O", 0.6092, 0.6474, 0.9066], ["Ga", 0.3552, 0.014, 0.9446], ["N", 0.1628, 0.8327, 0.75], ["O", 0.4561, 0.0793, 0.8531], ["Ga", 0.5307, 0.196, 0.6648], ["O", 0.1829, 0.9718, 0.8975], ["O", 0.0214, 0.5292, 0.963], ["N", 0.6353, 0.6557, 0.7008], ["Ga", 0.4971, 0.8603, 0.6586], ["Ga", 0.4242, 0.8378, 0.8289], ["Zr", 0.7606, 0.0286, 0.8238], ["N", 0.8576, 0.147, 0.9585], ["O", 0.2871, 0.7309, 0.859], ["Ga", 0.5582, 0.0222, 0.8884], ["O", 0.0182, 0.8519, 0.855], ["N", 0.8518, 0.7127, 0.7477], ["Zr", 0.1181, 0.7545, 0.8774], ["Zr", 0.1701, 0.5182, 0.933], ["O", 0.923, 0.1791, 0.8], ["O", 0.1777, 0.3101, 0.643], ["Ga", 0.3609, 0.3322, 0.94], ["Zr", 0.1671, 0.5253, 0.8348], ["Ga", 0.4972, 0.8265, 0.9489], ["O", 0.9956, 0.3343, 0.6909], ["Zr", 0.8408, 0.3593, 0.6733], ["O", 0.9862, 0.0269, 0.9124], ["Zr", 0.86, 0.3522, 0.8683], ["O", 0.4191, 0.6673, 0.8146], ["Ga", 0.6688, 0.025, 0.7195], ["O", 0.4949, 0.5127, 0.6435], ["O", 0.5057, 0.02, 0.7371], ["O", 0.6837, 0.3297, 0.6425], ["O", 0.5716, 0.9031, 0.8573], ["O", 0.6292, 0.8178, 0.6424], ["O", 0.0318, 0.3395, 0.8524], ["O", 0.5784, 0.9307, 0.7983], ["O", 0.0007, 0.5079, 0.6429], ["O", 0.5035, 0.3288, 0.6893], ["O", 0.3345, 0.5078, 0.6994], ["O", 0.453, 0.534, 0.859], ["Zr", 0.0415, 0.889, 0.7746], ["Zr", 0.4819, 0.6953, 0.8831], ["Ga", 0.4392, 0.484, 0.8207], ["O", 0.1799, 0.8759, 0.9578], ["Zr", 0.8401, 0.8639, 0.7235], ["O", 0.4133, 0.7132, 0.7511], ["Zr", 0.9837, 0.1563, 0.6707], ["O", 0.8207, 0.5052, 0.6956], ["Ga", 0.6506, 0.4907, 0.7079], ["O", 0.7465, 0.4644, 0.9047], ["O", 0.9172, 0.7119, 0.8024], ["O", 0.1296, 0.6672, 0.9147], ["O", 0.1129, 0.0502, 0.8029], ["O", 0.9105, 0.0298, 0.8492], ["O", 0.2466, 0.3908, 0.8163], ["O", 0.9218, 0.5132, 0.7531], ["Ga", 0.1564, 0.3876, 0.7137], ["Zr", 0.0936, 0.1916, 0.8242], ["O", 0.7346, 0.1884, 0.8382], ["O", 0.5224, 0.8521, 0.6965], ["Zr", 0.9416, 0.3472, 0.7719], ["O", 0.0175, 0.9944, 0.9631], ["O", 0.4994, 0.0171, 0.6441], ["O", 0.9949, 0.9953, 0.7472], ["O", 0.7025, 0.3222, 0.9546], ["Ga", 0.6457, 0.6727, 0.6604], ["O", 0.1264, 0.8091, 0.6427], ["Zr", 0.5808, 0.2339, 0.8238], ["O", 0.3084, 0.5614, 0.9033], ["Zr", 0.3511, 0.1532, 0.8776], ["O", 0.4754, 0.1344, 0.7862], ["N", 0.1848, 0.3249, 0.9521], ["O", 0.1672, 0.2334, 0.6959], ["Zr", 0.3423, 0.3469, 0.6706], ["N", 0.718, 0.1962, 0.898], ["O", 0.7233, 0.6703, 0.8544], ["Ga", 0.0283, 0.0029, 0.8757], ["O", 0.812, 0.6978, 0.6423], ["O", 0.3002, 0.8416, 0.8038], ["O", 0.1328, 0.6511, 0.6968], ["O", 0.1836, 0.166, 0.8617], ["O", 0.969, 0.8186, 0.6959], ["O", 0.0113, 0.5666, 0.86], ["Zr", 0.9128, 0.5699, 0.9311], ["O", 0.6388, 0.7956, 0.9621], ["Ga", 0.4786, 0.6826, 0.7152], ["Zr", 0.617, 0.4921, 0.8732], ["O", 0.8619, 0.1962, 0.6439], ["O", 0.9608, 0.4029, 0.9142], ["O", 0.0557, 0.4961, 0.8021], ["O", 0.3549, 0.1744, 0.9606], ["O", 0.8272, 0.0261, 0.6975], ["O", 0.5809, 0.5623, 0.7921], ["O", 0.8072, 0.6451, 0.9598], ["O", 0.7734, 0.1932, 0.7458], ["Ga", 0.8607, 0.7867, 0.8315], ["O", 0.502, 0.4882, 0.9608], ["O", 0.7211, 0.4052, 0.8501], ["O", 0.4708, 0.3293, 0.8394], ["O", 0.1009, 0.3772, 0.7496], ["N", 0.446, 0.0794, 0.9103], ["O", 0.6623, 0.1875, 0.6911], ["Ga", 0.651, 0.648, 0.9444], ["O", 0.4818, 0.9726, 0.9641], ["O", 0.7314, 0.343, 0.789], ["O", 0.6795, 0.8743, 0.7445], ["O", 0.624, 0.4122, 0.7441], ["O", 0.3322, 0.6664, 0.9607], ["O", 0.9988, 0.0009, 0.6443], ["Ga", 0.8105, 0.2399, 0.9335], ["Zr", 0.5809, 0.7549, 0.7827], ["Ga", 0.153, 0.665, 0.659], ["O", 0.3685, 0.1918, 0.6457], ["Ga", 0.5954, 0.273, 0.9182], ["O", 0.5229, 0.8599, 0.9111], ["Zr", 0.7758, 0.5528, 0.7762], ["Ga", 0.0556, 0.9112, 0.9317], ["Zr", 0.3531, 0.8671, 0.7632], ["Zr", 0.6065, 0.2218, 0.7538], ["Ga", 0.9848, 0.8349, 0.6578]]}, "structure_after_r2scan": {"lattice_angstrom": [[9.567, 5.524, 0.0], [-9.567, 5.524, 0.0], [0.0, 0.0, 46.448]], "sites_fractional": [["Ga", 0.9952, 0.5006, 0.6038], ["Ga", 0.1599, 0.834, 0.6035], ["Ga", 0.9974, 0.0045, 0.6039], ["Ga", 0.1632, 0.3337, 0.6044], ["Ga", 0.3292, 0.6718, 0.6041], ["Ga", 0.3315, 0.1694, 0.6061], ["Ga", 0.4941, 0.5015, 0.6039], ["Ga", 0.6607, 0.8356, 0.6033], ["Ga", 0.4966, 0.0065, 0.6041], ["Ga", 0.6647, 0.3365, 0.6036], ["Ga", 0.8248, 0.6687, 0.6032], ["Ga", 0.8309, 0.1718, 0.6049], ["N", 0.162, 0.6685, 0.5901], ["N", 0.3277, 0.0017, 0.591], ["N", 0.1659, 0.1675, 0.5904], ["N", 0.3285, 0.5041, 0.5909], ["N", 0.4954, 0.8383, 0.5903], ["N", 0.4969, 0.3358, 0.5905], ["N", 0.6593, 0.6683, 0.5897], ["N", 0.8293, 0.0028, 0.591], ["N", 0.6646, 0.1692, 0.59], ["N", 0.8301, 0.5044, 0.5903], ["N", 0.9941, 0.8356, 0.5903], ["N", 0.9984, 0.3359, 0.5901], ["Ga", 0.1661, 0.6667, 0.5482], ["Ga", 0.3327, 0.0007, 0.5486], ["Ga", 0.1672, 0.1668, 0.5485], ["Ga", 0.3325, 0.5005, 0.5485], ["Ga", 0.4992, 0.8341, 0.5482], ["Ga", 0.4994, 0.3334, 0.5485], ["Ga", 0.6655, 0.6666, 0.5479], ["Ga", 0.833, 0.0007, 0.5486], ["Ga", 0.6668, 0.1668, 0.5482], ["Ga", 0.833, 0.5005, 0.5482], ["Ga", 0.9993, 0.8338, 0.5482], ["Ga", 0.0001, 0.3336, 0.5483], ["N", 0.0, 0.5, 0.5344], ["N", 0.1667, 0.8333, 0.5344], ["N", 0.0, 0.0, 0.5344], ["N", 0.1667, 0.3333, 0.5344], ["N", 0.3333, 0.6667, 0.5344], ["N", 0.3333, 0.1667, 0.5344], ["N", 0.5, 0.5, 0.5344], ["N", 0.6667, 0.8333, 0.5344], ["N", 0.5, 0.0, 0.5344], ["N", 0.6667, 0.3333, 0.5344], ["N", 0.8333, 0.6667, 0.5344], ["N", 0.8333, 0.1667, 0.5344], ["Ga", 0.0, 0.5, 0.4922], ["Ga", 0.1667, 0.8333, 0.4922], ["Ga", 0.0, 0.0, 0.4922], ["Ga", 0.1667, 0.3333, 0.4922], ["Ga", 0.3333, 0.6667, 0.4922], ["Ga", 0.3333, 0.1667, 0.4922], ["Ga", 0.5, 0.5, 0.4922], ["Ga", 0.6667, 0.8333, 0.4922], ["Ga", 0.5, 0.0, 0.4922], ["Ga", 0.6667, 0.3333, 0.4922], ["Ga", 0.8333, 0.6667, 0.4922], ["Ga", 0.8333, 0.1667, 0.4922], ["N", 0.1667, 0.6667, 0.4785], ["N", 0.3333, 1.0, 0.4785], ["N", 0.1667, 0.1667, 0.4785], ["N", 0.3333, 0.5, 0.4785], ["N", 0.5, 0.8333, 0.4785], ["N", 0.5, 0.3333, 0.4785], ["N", 0.6667, 0.6667, 0.4785], ["N", 0.8333, 1.0, 0.4785], ["N", 0.6667, 0.1667, 0.4785], ["N", 0.8333, 0.5, 0.4785], ["N", 0.0, 0.8333, 0.4785], ["N", 1.0, 0.3333, 0.4785], ["Ga", 0.1667, 0.6667, 0.4363], ["Ga", 0.3333, 1.0, 0.4363], ["Ga", 0.1667, 0.1667, 0.4363], ["Ga", 0.3333, 0.5, 0.4363], ["Ga", 0.5, 0.8333, 0.4363], ["Ga", 0.5, 0.3333, 0.4363], ["Ga", 0.6667, 0.6667, 0.4363], ["Ga", 0.8333, 1.0, 0.4363], ["Ga", 0.6667, 0.1667, 0.4363], ["Ga", 0.8333, 0.5, 0.4363], ["Ga", 0.0, 0.8333, 0.4363], ["Ga", 1.0, 0.3333, 0.4363], ["N", 0.0, 0.5, 0.4225], ["N", 0.1667, 0.8333, 0.4225], ["N", 0.0, 0.0, 0.4225], ["N", 0.1667, 0.3333, 0.4225], ["N", 0.3333, 0.6667, 0.4225], ["N", 0.3333, 0.1667, 0.4225], ["N", 0.5, 0.5, 0.4225], ["N", 0.6667, 0.8333, 0.4225], ["N", 0.5, 0.0, 0.4225], ["N", 0.6667, 0.3333, 0.4225], ["N", 0.8333, 0.6667, 0.4225], ["N", 0.8333, 0.1667, 0.4225], ["Ga", 0.0, 0.5, 0.3804], ["Ga", 0.1667, 0.8333, 0.3804], ["Ga", 0.0, 0.0, 0.3804], ["Ga", 0.1667, 0.3333, 0.3804], ["Ga", 0.3333, 0.6667, 0.3804], ["Ga", 0.3333, 0.1667, 0.3804], ["Ga", 0.5, 0.5, 0.3804], ["Ga", 0.6667, 0.8333, 0.3804], ["Ga", 0.5, 0.0, 0.3804], ["Ga", 0.6667, 0.3333, 0.3804], ["Ga", 0.8333, 0.6667, 0.3804], ["Ga", 0.8333, 0.1667, 0.3804], ["N", 0.1667, 0.6667, 0.3666], ["N", 0.3333, 1.0, 0.3666], ["N", 0.1667, 0.1667, 0.3666], ["N", 0.3333, 0.5, 0.3666], ["N", 0.5, 0.8333, 0.3666], ["N", 0.5, 0.3333, 0.3666], ["N", 0.6667, 0.6667, 0.3666], ["N", 0.8333, 1.0, 0.3666], ["N", 0.6667, 0.1667, 0.3666], ["N", 0.8333, 0.5, 0.3666], ["N", 0.0, 0.8333, 0.3666], ["N", 1.0, 0.3333, 0.3666], ["H", 0.3333, 1.0, 0.3447], ["H", 0.1667, 0.1667, 0.3447], ["H", 0.3333, 0.5, 0.3447], ["H", 0.5, 0.8333, 0.3447], ["H", 0.6667, 0.6667, 0.3447], ["H", 0.6667, 0.1667, 0.3447], ["H", 0.8333, 0.5, 0.3447], ["H", 0.0, 0.8333, 0.3447], ["H", 1.0, 0.3333, 0.3447], ["Ga", 0.006, 0.5004, 0.001], ["Ga", 0.1698, 0.8354, 0.998], ["Ga", 0.0045, 0.9954, 0.0022], ["Ga", 0.1731, 0.3323, 0.9954], ["Ga", 0.3339, 0.6637, 0.0007], ["Ga", 0.3374, 0.1657, 0.0003], ["Ga", 0.5019, 0.4954, 0.0012], ["Ga", 0.6714, 0.8295, 0.0021], ["Ga", 0.5034, 0.9972, 0.0027], ["Ga", 0.6735, 0.3286, 0.9959], ["Ga", 0.8329, 0.6598, 0.0008], ["Ga", 0.841, 0.1636, 0.9979], ["N", 0.172, 0.6716, 0.0138], ["N", 0.3352, 0.9987, 0.014], ["N", 0.1718, 0.1683, 0.0135], ["N", 0.3344, 0.4965, 0.0131], ["N", 0.503, 0.829, 0.0146], ["N", 0.5083, 0.3305, 0.013], ["N", 0.6686, 0.6617, 0.0147], ["N", 0.8369, 0.9964, 0.0144], ["N", 0.6732, 0.1654, 0.0127], ["N", 0.8342, 0.4937, 0.0132], ["N", 0.0013, 0.8261, 0.0137], ["N", 0.0084, 0.3332, 0.0128], ["Ga", 0.1674, 0.6681, 0.0557], ["Ga", 0.3326, 0.9996, 0.0559], ["Ga", 0.1679, 0.1686, 0.0554], ["Ga", 0.3322, 0.4985, 0.0554], ["Ga", 0.5, 0.8324, 0.0563], ["Ga", 0.502, 0.3326, 0.0553], ["Ga", 0.6669, 0.6659, 0.0564], ["Ga", 0.8337, 0.0004, 0.056], ["Ga", 0.6687, 0.168, 0.0551], ["Ga", 0.8327, 0.4982, 0.0554], ["Ga", 0.0004, 0.832, 0.0558], ["Ga", 0.0019, 0.333, 0.0549], ["N", 0.0, 0.5, 0.0697], ["N", 0.1667, 0.8333, 0.0697], ["N", 0.0, 0.0, 0.0697], ["N", 0.1667, 0.3333, 0.0697], ["N", 0.3333, 0.6667, 0.0697], ["N", 0.3333, 0.1667, 0.0697], ["N", 0.5, 0.5, 0.0697], ["N", 0.6667, 0.8333, 0.0697], ["N", 0.5, 0.0, 0.0697], ["N", 0.6667, 0.3333, 0.0697], ["N", 0.8333, 0.6667, 0.0697], ["N", 0.8333, 0.1667, 0.0697], ["Ga", 0.0, 0.5, 0.1118], ["Ga", 0.1667, 0.8333, 0.1118], ["Ga", 0.0, 0.0, 0.1118], ["Ga", 0.1667, 0.3333, 0.1118], ["Ga", 0.3333, 0.6667, 0.1118], ["Ga", 0.3333, 0.1667, 0.1118], ["Ga", 0.5, 0.5, 0.1118], ["Ga", 0.6667, 0.8333, 0.1118], ["Ga", 0.5, 0.0, 0.1118], ["Ga", 0.6667, 0.3333, 0.1118], ["Ga", 0.8333, 0.6667, 0.1118], ["Ga", 0.8333, 0.1667, 0.1118], ["N", 0.1667, 0.6667, 0.1256], ["N", 0.3333, 1.0, 0.1256], ["N", 0.1667, 0.1667, 0.1256], ["N", 0.3333, 0.5, 0.1256], ["N", 0.5, 0.8333, 0.1256], ["N", 0.5, 0.3333, 0.1256], ["N", 0.6667, 0.6667, 0.1256], ["N", 0.8333, 1.0, 0.1256], ["N", 0.6667, 0.1667, 0.1256], ["N", 0.8333, 0.5, 0.1256], ["N", 0.0, 0.8333, 0.1256], ["N", 1.0, 0.3333, 0.1256], ["Ga", 0.1667, 0.6667, 0.1677], ["Ga", 0.3333, 1.0, 0.1677], ["Ga", 0.1667, 0.1667, 0.1677], ["Ga", 0.3333, 0.5, 0.1677], ["Ga", 0.5, 0.8333, 0.1677], ["Ga", 0.5, 0.3333, 0.1677], ["Ga", 0.6667, 0.6667, 0.1677], ["Ga", 0.8333, 1.0, 0.1677], ["Ga", 0.6667, 0.1667, 0.1677], ["Ga", 0.8333, 0.5, 0.1677], ["Ga", 0.0, 0.8333, 0.1677], ["Ga", 1.0, 0.3333, 0.1677], ["N", 0.0, 0.5, 0.1815], ["N", 0.1667, 0.8333, 0.1815], ["N", 0.0, 0.0, 0.1815], ["N", 0.1667, 0.3333, 0.1815], ["N", 0.3333, 0.6667, 0.1815], ["N", 0.3333, 0.1667, 0.1815], ["N", 0.5, 0.5, 0.1815], ["N", 0.6667, 0.8333, 0.1815], ["N", 0.5, 0.0, 0.1815], ["N", 0.6667, 0.3333, 0.1815], ["N", 0.8333, 0.6667, 0.1815], ["N", 0.8333, 0.1667, 0.1815], ["Ga", 0.0, 0.5, 0.2237], ["Ga", 0.1667, 0.8333, 0.2237], ["Ga", 0.0, 0.0, 0.2237], ["Ga", 0.1667, 0.3333, 0.2237], ["Ga", 0.3333, 0.6667, 0.2237], ["Ga", 0.3333, 0.1667, 0.2237], ["Ga", 0.5, 0.5, 0.2237], ["Ga", 0.6667, 0.8333, 0.2237], ["Ga", 0.5, 0.0, 0.2237], ["Ga", 0.6667, 0.3333, 0.2237], ["Ga", 0.8333, 0.6667, 0.2237], ["Ga", 0.8333, 0.1667, 0.2237], ["N", 0.1667, 0.6667, 0.2374], ["N", 0.3333, 1.0, 0.2374], ["N", 0.1667, 0.1667, 0.2374], ["N", 0.3333, 0.5, 0.2374], ["N", 0.5, 0.8333, 0.2374], ["N", 0.5, 0.3333, 0.2374], ["N", 0.6667, 0.6667, 0.2374], ["N", 0.8333, 1.0, 0.2374], ["N", 0.6667, 0.1667, 0.2374], ["N", 0.8333, 0.5, 0.2374], ["N", 0.0, 0.8333, 0.2374], ["N", 1.0, 0.3333, 0.2374], ["H", 0.3333, 1.0, 0.2594], ["H", 0.1667, 0.1667, 0.2594], ["H", 0.3333, 0.5, 0.2594], ["H", 0.5, 0.8333, 0.2594], ["H", 0.6667, 0.6667, 0.2594], ["H", 0.6667, 0.1667, 0.2594], ["H", 0.8333, 0.5, 0.2594], ["H", 0.0, 0.8333, 0.2594], ["H", 1.0, 0.3333, 0.2594], ["O", 0.9478, 0.7473, 0.9127], ["Zr", 0.9921, 0.6759, 0.7241], ["O", 0.3214, 0.7085, 0.644], ["N", 0.4585, 0.3234, 0.9058], ["O", 0.7657, 0.863, 0.807], ["Ga", 0.0181, 0.1492, 0.9442], ["O", 0.6103, 0.6372, 0.9073], ["Ga", 0.3551, 0.0099, 0.9436], ["N", 0.1439, 0.8302, 0.7498], ["O", 0.4407, 0.0582, 0.8479], ["Ga", 0.5221, 0.1944, 0.665], ["O", 0.1794, 0.97, 0.8971], ["O", 0.0256, 0.5313, 0.9624], ["N", 0.6282, 0.6553, 0.7013], ["Ga", 0.4919, 0.8592, 0.6597], ["Ga", 0.4199, 0.8823, 0.8311], ["Zr", 0.7617, 0.0404, 0.8248], ["N", 0.8614, 0.1501, 0.9586], ["O", 0.2703, 0.7569, 0.8559], ["Ga", 0.5699, 0.0181, 0.8911], ["O", 0.9933, 0.8473, 0.8565], ["N", 0.8415, 0.715, 0.7487], ["Zr", 0.1098, 0.7621, 0.8776], ["Zr", 0.1819, 0.5294, 0.9298], ["O", 0.9223, 0.1904, 0.8009], ["O", 0.1713, 0.309, 0.6431], ["Ga", 0.3642, 0.3305, 0.9399], ["Zr", 0.1638, 0.5438, 0.8348], ["Ga", 0.5013, 0.8227, 0.9481], ["O", 0.9867, 0.3327, 0.6909], ["Zr", 0.8311, 0.3571, 0.6738], ["O", 0.9905, 0.0339, 0.9126], ["Zr", 0.8608, 0.3629, 0.8687], ["O", 0.4204, 0.6816, 0.8189], ["Ga", 0.6607, 0.0267, 0.7215], ["O", 0.4896, 0.5113, 0.6439], ["O", 0.4923, 0.0175, 0.739], ["O", 0.6759, 0.3281, 0.6428], ["O", 0.5753, 0.9105, 0.858], ["O", 0.6235, 0.8166, 0.6431], ["O", 0.0339, 0.3544, 0.8529], ["O", 0.578, 0.944, 0.8004], ["O", 0.9949, 0.5073, 0.6435], ["O", 0.4935, 0.3267, 0.6896], ["O", 0.3263, 0.5047, 0.6993], ["O", 0.4357, 0.5109, 0.8607], ["Zr", 0.0283, 0.8902, 0.7758], ["Zr", 0.5136, 0.7053, 0.8792], ["Ga", 0.4316, 0.5142, 0.821], ["O", 0.1799, 0.8772, 0.9578], ["Zr", 0.8315, 0.866, 0.7242], ["O", 0.4079, 0.7048, 0.7516], ["Zr", 0.9747, 0.1535, 0.6711], ["O", 0.809, 0.5028, 0.6956], ["Ga", 0.6395, 0.4885, 0.7084], ["O", 0.7515, 0.4639, 0.9036], ["O", 0.9011, 0.7108, 0.8041], ["O", 0.1278, 0.6713, 0.9142], ["O", 0.1029, 0.0545, 0.8036], ["O", 0.9099, 0.048, 0.8509], ["O", 0.2426, 0.4015, 0.8158], ["O", 0.9125, 0.5168, 0.7533], ["Ga", 0.1474, 0.3867, 0.7138], ["Zr", 0.0945, 0.2033, 0.825], ["O", 0.734, 0.1982, 0.8396], ["O", 0.5107, 0.8493, 0.6978], ["Zr", 0.9344, 0.3528, 0.7727], ["O", 0.0209, 0.9988, 0.9633], ["O", 0.4946, 0.0152, 0.6445], ["O", 0.9862, 0.9971, 0.7477], ["O", 0.7055, 0.3235, 0.9548], ["Ga", 0.6402, 0.6711, 0.661], ["O", 0.121, 0.8082, 0.6434], ["Zr", 0.5823, 0.2399, 0.8244], ["O", 0.3232, 0.589, 0.9005], ["Zr", 0.3515, 0.1467, 0.8763], ["O", 0.4704, 0.1593, 0.7877], ["N", 0.1903, 0.3287, 0.9517], ["O", 0.1578, 0.2315, 0.6962], ["Zr", 0.3332, 0.345, 0.671], ["N", 0.7194, 0.2008, 0.8988], ["O", 0.6863, 0.6839, 0.8557], ["Ga", 0.0236, 0.0092, 0.8754], ["O", 0.807, 0.6975, 0.6427], ["O", 0.3024, 0.8467, 0.8], ["O", 0.126, 0.6518, 0.6978], ["O", 0.1843, 0.1644, 0.8613], ["O", 0.9605, 0.8221, 0.6963], ["O", 0.0073, 0.5729, 0.8601], ["Zr", 0.9142, 0.5697, 0.9312], ["O", 0.6413, 0.7924, 0.9626], ["Ga", 0.4709, 0.6776, 0.7154], ["Zr", 0.6079, 0.4831, 0.8739], ["O", 0.8541, 0.1944, 0.6441], ["O", 0.9669, 0.4065, 0.9136], ["O", 0.0529, 0.5062, 0.8017], ["O", 0.3593, 0.1721, 0.9604], ["O", 0.8184, 0.0264, 0.6977], ["O", 0.5768, 0.5751, 0.7938], ["O", 0.8072, 0.6401, 0.9607], ["O", 0.7618, 0.1934, 0.7466], ["Ga", 0.8375, 0.78, 0.833], ["O", 0.504, 0.486, 0.9612], ["O", 0.727, 0.4243, 0.8483], ["O", 0.4686, 0.3081, 0.8463], ["O", 0.0913, 0.3818, 0.7493], ["N", 0.4458, 0.0698, 0.909], ["O", 0.6529, 0.1862, 0.6913], ["Ga", 0.6538, 0.6451, 0.9448], ["O", 0.4818, 0.9676, 0.9633], ["O", 0.7301, 0.3473, 0.789], ["O", 0.6742, 0.8824, 0.7458], ["O", 0.6137, 0.4143, 0.7448], ["O", 0.3352, 0.666, 0.9601], ["O", 0.9936, 0.0007, 0.6445], ["Ga", 0.8187, 0.2469, 0.9336], ["Zr", 0.5778, 0.7703, 0.7844], ["Ga", 0.147, 0.6635, 0.66], ["O", 0.3609, 0.1892, 0.6458], ["Ga", 0.5954, 0.2675, 0.9184], ["O", 0.545, 0.857, 0.9109], ["Zr", 0.7652, 0.5545, 0.7771], ["Ga", 0.0545, 0.914, 0.9317], ["Zr", 0.3311, 0.8481, 0.7597], ["Zr", 0.5935, 0.2228, 0.7547], ["Ga", 0.9793, 0.8349, 0.6583]]}, "definitions": "The barrier for holes is the channel's valence edge less the insulator's, and that for electrons is the insulator's conduction edge less the channel's. By our own rule, the glass's valence edge passes over one filled level for every 20 anions, which in oxides usually puts it 0.2 to 0.7 eV under the highest, and with nitrogen can put it further. Its conduction edge passes over up to as many empty levels that are spread over fewer than ten atoms.", "run_times": ["r²SCAN and HSE06 on the channel's crystal (4 atoms): 11 s on 16 vCPUs (Intel Xeon).", "melt, quench and vibrations of the glass with PET-MAD, 6 runs (112 atoms): 2,279 to 2,436 s each on 4 vCPUs (AMD EPYC).", "r²SCAN relaxation of the glass in the DFT code, 6 runs (112 atoms): 218 to 1,374 s each on 16 vCPUs (AMD EPYC, Intel Xeon).", "levels of the glass in the DFT code, once with HSE06 and twice with dielectric-dependent PBE0, 6 runs (112 atoms): 276 to 1,089 s each on 16 vCPUs (AMD EPYC, Intel Xeon).", "melt and quench of the insulator on the channel with PET-MAD, 10 runs (294 atoms): 595 to 1,706 s each on 16 vCPUs (AMD EPYC, Intel Xeon).", "r²SCAN relaxation of the stack in the DFT code, 10 runs (384 atoms): 383 to 721 s each on 16 vCPUs (AMD EPYC, Intel Xeon)."]}